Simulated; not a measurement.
{"material": "amorphous C₇₄H₂₆ at 2.630 g/cm³", "family": "covalent amorphous films", "design": {"base": "C", "second": "H", "second_percent": 26, "third": null, "third_percent": 0, "fourth": null, "fourth_percent": 0, "packing": 91}, "nominal_atomic_percent": {"C": 74.0, "H": 26.0}, "method": "One cell of this glass, which learned potentials quenched from the melt and DFT then relaxed. One cell's values scatter about the glass's. Springs hindered gas molecules from forming while it was hot, and where there is Si they also hinder any O from bonding to C or H. The density is an input. So fast a quench leaves far more dangling bonds than a real film has, and the composition may really crystallise or unmix. VASP then calculated the cells in r²SCAN+rVV10 at one k-point, without spin. A cell counts as relaxed if no force is over 0.15 eV/Å. A learned potential proposes how the ions follow a strain or a field, and directions in which it slides are pinned. That can leave one cell's modulus a fifth too high. The moduli are Voigt's averages, an upper bound. Neighbours are counted within 0.4 Å of the sum of their covalent radii but not across four-membered rings, and their means are over the atoms other than hydrogen. The mean bond length averages each kind of bond's median, and leaves out bonds to hydrogen. The formation energy is from the elements' crystals and molecules, whose runs had their own cutoff and k-meshes, with no correction. The electrons' responses are plain r²SCAN's. The spectrum is of independent electrons on a finer mesh, with the empty bands raised by HSE06's shift. The index is at 633 nm, from ε∞ in a finite field, with that spectrum's dispersion. A defect's absorption can pull a cell's index below √ε∞.", "check_against_measurements": {"summary": "Against measurements on deposited films, at their measured densities, this method's mean error, and its root-mean-square error in a change, were: Young's modulus 15% high and 31% (9 cases, and 4 with no value); index 31% high and 76% (10 cases, and 7 with no value); dielectric constant κ 4% low and 23% (13 cases, and 1 with no value). Over amorphous materials of all sorts, they were 1% high and 2% for 50 bond lengths, and 1% high and 13% for 53 coordination numbers. The index did no better than predicting no change. No formation energy or thermal conductivity was compared.", "properties": {"Young's modulus": {"bar": "missed, with an error in a change of 31%, against a bar of 22% and 143% for predicting no change", "least_change_taken_as_resolved": "37%"}, "dielectric constant κ": {"bar": "missed, with an error in a change of 23%, against a bar of 15% and 40% for predicting no change", "least_change_taken_as_resolved": "27%"}, "mean bond length": {"bar": "missed, with an error in a change of 2.7% among films, against a bar of 2% and 22% for predicting no change", "least_change_taken_as_resolved": "4%"}, "mean coordination number": {"bar": "missed, with an error in a change of 13% (15% among films), against a bar of 10% and 69% for predicting no change", "least_change_taken_as_resolved": "17%"}}, "failed": {"refractive index": "an error in a change of 76%, against a bar of 3.5% and 18% for predicting no change"}}, "atoms_in_the_cell": {"C": 91, "H": 32}, "density_g_per_cm3": 2.63, "youngs_modulus_gpa": 473.01, "mean_coordination": 3.626, "mean_bond_length_angstrom": 1.505, "formation_energy_ev_per_atom": 0.313, "pressure_gpa": 14.745, "bulk_modulus_gpa": 282.156, "shear_modulus_gpa": 193.762, "failures": [], "structure_from_the_learned_potential": {"cubic_cell_side_angstrom": 8.923, "positions_angstrom": {"C": [[6.552, 0.765, 1.428], [7.089, 3.004, 1.352], [2.634, 2.517, 1.325], [8.213, 5.721, 7.052], [8.86, 6.221, 4.687], [4.088, 2.251, 1.214], [7.347, 7.467, 8.667], [5.287, 8.465, 4.86], [6.078, 0.077, 7.36], [3.044, 5.421, 2.334], [1.131, 0.606, 5.716], [8.657, 5.318, 5.811], [4.366, 1.575, 4.887], [0.8, 6.138, 0.491], [5.371, 7.006, 5.314], [8.752, 2.93, 3.165], [0.066, 1.248, 1.502], [1.221, 8.354, 4.775], [2.463, 7.567, 5.031], [7.332, 6.929, 2.075], [6.278, 1.99, 2.176], [4.498, 4.852, 2.424], [1.119, 8.545, 3.299], [5.313, 5.917, 3.164], [2.965, 2.924, 6.64], [4.383, 6.327, 4.299], [6.499, 0.48, 5.072], [4.651, 3.423, 0.387], [4.523, 8.585, 3.515], [3.498, 2.715, 5.262], [2.827, 6.946, 2.509], [8.562, 2.76, 1.688], [7.003, 0.005, 6.376], [5.991, 2.828, 6.205], [0.305, 1.809, 3.792], [7.809, 0.329, 1.327], [8.26, 8.106, 6.461], [4.164, 0.838, 0.478], [1.307, 7.25, 2.582], [8.571, 4.014, 3.954], [4.909, 7.159, 7.947], [1.641, 8.273, 7.756], [0.133, 2.809, 6.01], [1.554, 5.855, 8.282], [4.782, 0.591, 7.041], [5.868, 1.867, 5.084], [4.28, 3.894, 4.709], [1.96, 2.242, 8.918], [2.906, 2.048, 7.721], [1.885, 6.898, 7.398], [5.858, 6.955, 2.298], [3.022, 8.737, 0.851], [0.3, 3.799, 0.831], [3.964, 1.127, 7.967], [6.75, 4.474, 1.328], [0.05, 1.174, 7.946], [8.763, 7.662, 5.05], [3.433, 7.407, 3.878], [8.529, 5.331, 3.402], [4.125, 1.143, 3.467], [2.466, 4.254, 6.786], [0.936, 1.074, 0.252], [0.431, 1.748, 5.172], [7.925, 7.023, 7.437], [2.259, 5.025, 3.56], [1.587, 8.612, 0.324], [3.546, 7.786, 1.602], [4.326, 0.351, 5.7], [5.241, 6.5, 6.69], [7.839, 5.472, 2.04], [5.226, 4.602, 1.163], [4.962, 8.027, 2.004], [5.444, 0.011, 0.868], [8.737, 3.993, 5.346], [5.346, 5.059, 6.83], [5.517, 4.149, 5.65], [8.062, 7.802, 1.023], [1.733, 4.529, 7.916], [0.061, 5.131, 1.092], [0.983, 5.959, 3.536], [0.514, 0.086, 6.99], [6.012, 8.112, 8.56], [4.781, 3.613, 3.27], [0.619, 0.784, 2.845], [2.375, 6.613, 6.137], [2.768, 5.306, 5.92], [4.793, 2.212, 2.539], [0.056, 2.637, 7.492], [0.701, 7.465, 1.092], [1.046, 3.401, 8.552], [3.442, 5.135, 4.662]], "H": [[5.373, 2.558, 7.04], [6.165, 5.412, 3.604], [3.056, 1.175, 3.284], [2.436, 3.53, 1.625], [2.123, 0.958, 5.946], [6.311, 2.415, 4.282], [4.494, 4.735, 7.417], [6.995, 2.914, 6.556], [2.588, 2.633, 4.653], [7.708, 7.335, 3.018], [4.045, 7.79, 7.798], [7.026, 4.776, 0.314], [5.105, 5.478, 0.555], [1.94, 3.992, 3.574], [4.575, 6.425, 8.66], [2.586, 5.162, 1.389], [3.824, 3.837, 8.749], [3.325, 8.669, 5.651], [6.853, 1.904, 3.081], [8.12, 8.155, 4.344], [6.358, 6.634, 5.001], [2.519, 8.809, 7.41], [8.022, 3.061, 7.781], [8.017, 4.954, 7.776], [6.989, 2.672, 0.318], [6.173, 4.856, 7.519], [5.366, 3.079, 8.577], [6.339, 4.531, 5.047], [5.856, 3.75, 3.376], [7.956, 0.949, 8.234], [7.204, 0.435, 4.257], [2.188, 1.883, 2.076]]}}, "structure_relaxed_by_dft": {"cubic_cell_side_angstrom": 8.923, "positions_angstrom": {"C": [[6.552, 0.756, 1.43], [7.077, 2.997, 1.342], [2.636, 2.485, 1.347], [8.249, 5.737, 7.046], [8.858, 6.236, 4.663], [4.087, 2.232, 1.222], [7.364, 7.429, 8.671], [5.285, 8.457, 4.866], [6.088, 0.067, 7.371], [3.028, 5.407, 2.324], [1.139, 0.618, 5.712], [8.685, 5.334, 5.805], [4.368, 1.579, 4.893], [0.765, 6.157, 0.467], [5.377, 6.987, 5.308], [8.744, 2.944, 3.164], [0.061, 1.259, 1.512], [1.225, 8.363, 4.776], [2.448, 7.545, 5.021], [7.331, 6.941, 2.076], [6.277, 1.985, 2.171], [4.491, 4.855, 2.409], [1.117, 8.548, 3.3], [5.309, 5.904, 3.159], [2.958, 2.936, 6.638], [4.389, 6.322, 4.294], [6.489, 0.466, 5.066], [4.634, 3.412, 0.39], [4.507, 8.576, 3.518], [3.494, 2.719, 5.256], [2.821, 6.93, 2.49], [8.547, 2.766, 1.692], [6.999, 8.913, 6.374], [6.013, 2.831, 6.189], [0.316, 1.825, 3.794], [7.807, 0.336, 1.327], [8.263, 8.121, 6.455], [4.169, 0.83, 0.487], [1.309, 7.251, 2.58], [8.561, 4.024, 3.957], [4.878, 7.134, 7.944], [1.639, 8.292, 7.76], [0.15, 2.826, 6.018], [1.568, 5.88, 8.284], [4.801, 0.606, 7.048], [5.872, 1.862, 5.081], [4.279, 3.891, 4.702], [1.962, 2.253, 0.002], [2.911, 2.049, 7.73], [1.913, 6.917, 7.409], [5.864, 6.961, 2.325], [3.019, 8.733, 0.849], [0.303, 3.811, 0.843], [3.976, 1.144, 7.974], [6.746, 4.477, 1.311], [0.046, 1.186, 7.945], [8.764, 7.674, 5.05], [3.434, 7.402, 3.863], [8.505, 5.347, 3.408], [4.127, 1.147, 3.472], [2.48, 4.261, 6.794], [0.926, 1.084, 0.253], [0.451, 1.768, 5.174], [7.957, 7.023, 7.43], [2.259, 5.024, 3.564], [1.577, 8.617, 0.328], [3.543, 7.769, 1.586], [4.329, 0.355, 5.716], [5.196, 6.474, 6.687], [7.823, 5.475, 2.04], [5.217, 4.6, 1.146], [4.948, 8.027, 2.018], [5.443, 8.91, 0.87], [8.743, 4.007, 5.347], [5.351, 5.031, 6.844], [5.516, 4.142, 5.646], [8.062, 7.811, 1.022], [1.729, 4.548, 7.918], [0.045, 5.138, 1.093], [0.983, 5.97, 3.537], [0.513, 0.104, 6.987], [6.012, 8.078, 8.56], [4.786, 3.614, 3.263], [0.625, 0.797, 2.851], [2.405, 6.63, 6.145], [2.807, 5.322, 5.934], [4.791, 2.203, 2.542], [0.048, 2.652, 7.496], [0.691, 7.483, 1.097], [1.056, 3.415, 8.568], [3.446, 5.135, 4.654]], "H": [[5.427, 2.553, 7.051], [6.151, 5.39, 3.597], [3.057, 1.194, 3.292], [2.437, 3.481, 1.701], [2.131, 0.98, 5.948], [6.312, 2.406, 4.274], [4.536, 4.662, 7.454], [7.03, 2.94, 6.505], [2.578, 2.623, 4.652], [7.712, 7.386, 3.008], [4.019, 7.775, 7.821], [7.031, 4.769, 0.297], [5.091, 5.46, 0.516], [1.93, 3.988, 3.59], [4.516, 6.408, 8.655], [2.57, 5.122, 1.384], [3.791, 3.828, 8.77], [3.35, 8.721, 5.724], [6.849, 1.884, 3.078], [8.117, 8.179, 4.35], [6.373, 6.618, 5.022], [2.505, 8.853, 7.427], [8.013, 3.081, 7.782], [8.05, 4.955, 7.758], [6.975, 2.666, 0.307], [6.223, 4.859, 7.491], [5.336, 3.076, 8.563], [6.323, 4.551, 5.037], [5.86, 3.742, 3.368], [7.939, 0.963, 8.203], [7.205, 0.433, 4.254], [2.203, 1.813, 2.073]]}}, "run_times": ["melt and quenches on learned NEPs in LAMMPS, and an anneal on PET-MAD-S 1.6, 6 runs (123 atoms): 8,880 to 9,351 s each on 4 vCPUs (AMD EPYC).", "r²SCAN+rVV10 relaxation in VASP, 6 runs (123 atoms): 275 to 713 s each on 16 vCPUs (AMD EPYC, Intel Xeon).", "r²SCAN response to a field in VASP, 2 runs (123 atoms): 958 to 2,808 s each on 16 vCPUs (AMD EPYC).", "a step, with no result: 4,890 s on 16 vCPUs (AMD EPYC).", "r²SCAN+rVV10 elastic constants in VASP, 6 runs (123 atoms): 477 to 935 s each on 16 vCPUs (AMD EPYC, Intel Xeon).", "HSE06 levels in VASP, 4 runs (123 atoms): 52 to 345 s each on 16 vCPUs (AMD EPYC, Intel Xeon).", "r²SCAN optical spectrum in VASP, 4 runs (123 atoms): 193 to 687 s each on 16 vCPUs (AMD EPYC, Intel Xeon).", "r²SCAN response to a field in VASP, with no result, 2 runs: 38 to 2,410 s each on 16 vCPUs (AMD EPYC).", "r²SCAN+rVV10 force constants in VASP (123 atoms): 808 s on 16 vCPUs (AMD EPYC)."]}